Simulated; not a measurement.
{"formula": "Y3InO6", "space_group": "R-3", "property": "point defect", "of": {"defect": "O vacancy", "site": ["O", "18f", 0.0267, 0.2136, 0.4028]}, "method": {"name": "DD-RSH-CAM supercell at one k-point, with the atoms held where r²SCAN left them after a search in PBEsol, and corrected for its size", "program": "VASP 6.6.1, with our DFT code for the band gap and the permittivities, and pydefect 0.10.1 for the correction", "known_error": "Seven anion vacancies' levels were 0.2 eV from measured ones on average."}, "notes": ["In our tests on nine oxides of Zn, Cd or main-group metals, DD-RSH-CAM's gap was always wider than the measured one, by 0.7 eV on average. So this gap may be too wide, and levels may lie nearer one edge or both than is given.", "The remaining notes are on the crystal's structure and ground state.", "The gap in r²SCAN is typically 20 to 30% too narrow, by our tests."], "caution": "Some of these results are doubtful; see the notes after them.", "values": {"host_band_gap_eV": 6.58, "stable_charges": [2, 1, 0], "further_charges_may_be_stable": true, "transition_levels": [{"charges": "+2/+1", "above_valence_band_eV": 3.85, "below_conduction_band_eV": 2.72}, {"charges": "+1/0", "above_valence_band_eV": 4.15, "below_conduction_band_eV": 2.43}]}, "structure": {"cell": {"a": 9.52, "c": 11.063}, "sites": [["Y", "18f", 0.0407, 0.2665, 0.2065], ["In", "3a", 0, 0, 0], ["In", "3b", 0, 0, 0.5], ["O", "18f", 0.0267, 0.2136, 0.4028], ["O", "18f", 0.028, 0.1872, 0.8752]], "relaxed_in": "r²SCAN", "starting_structure": "a calculated one from the Alexandria database"}, "ground_state": {"method": "r²SCAN", "program": "our DFT code", "energy_above_hull_meV_per_atom": 9, "magnetic_order": "none"}, "notes_on_the_results": {"notes": ["Charges from +2 to 0 were calculated, in a supercell of 60 atoms whose images lie 9.5 Å apart. There, at one mean-value k-point, away from Γ, VASP relaxed seven defect structures with PBEsol, and then, with r²SCAN, the best at each charge that the defect held. A relaxation stops, often at its first step in the second functional, once it is predicted to gain under 4 meV more in the first or 8 meV in the second, and that gain is counted. One that runs out of steps may have up to 50 meV left. The size correction (after Kumagai and Oba) uses a static permittivity of 10.5 to 12.1 by axis. Of two sites it is on the one that is lowest at a charge of +2, by 0.15 eV in PBEsol. Its other charges were started only there, and on another site its levels may differ.", "VASP then ran DD-RSH-CAM on three of the defect's structures and on the perfect cell, with the atoms held. Those are the states that were stable in r²SCAN or might become so, and the hybrid hasn't tested any other charge. The valence-band top is the perfect cell's highest level, moved by r²SCAN's step from its k-point to the true top, and the gap of 6.6 eV is DD-RSH-CAM's by our DFT code. DD-RSH-CAM's share of exact exchange falls from 100% at short range to 26% at long range, which is the inverse of the crystal's electronic permittivity, and is half way between at 0.3 Å.", "As the Fermi level rises through the gap, the defect's charge goes from +2 to +1, then 0. (+2/+1) lies 3.85 eV above the valence-band top and 2.72 eV below the conduction-band bottom. (+1/0) lies 4.15 eV above the valence-band top and 2.43 eV below the conduction-band bottom. No negative state was found to be stable in the gap.", "Counting from the valence-band top, the study from r²SCAN's energies, in HSE06's gap of 5.2 eV, has (+2/+1) at 2.78 eV; (+1/0) at 3.06 eV. That puts (+2/+1) 2.42 eV and (+1/0) 2.14 eV below HSE06's conduction-band bottom.", "At a charge of +2, its nearest In (at first 2.20 Å away) moves about 0.2 Å outwards, and its 3 nearest Y (at first 2.22 to 2.34 Å away) move about 0.25 Å outwards. At a charge of +1, with one unpaired electron and 71% of the atoms' spin on one In, two Y and three O, its nearest In (at first 2.20 Å away) moves by under 0.05 Å on average, and its 3 nearest Y (at first 2.22 to 2.34 Å away) move about 0.15 Å outwards. At a charge of 0, its nearest In (at first 2.20 Å away) moves about 0.35 Å inwards, and its 3 nearest Y (at first 2.22 to 2.34 Å away) move about 0.1 Å outwards.", "No run was made at a negative charge, since the search stops where PBEsol shows no level of the defect's own for more electrons, so such a state isn't ruled out.", "The remaining notes are on the crystal's structure and ground state.", "Learned potentials relaxed some other structures of this formula and put them higher, and DFT didn't calculate them, so one may still be lower."]}, "run_times": {"this_property": ["Our DFT code, r²SCAN DFPT permittivity and Born charges with their ground state (20 atoms, 32 k-points, further k-points of its own for the field's response): 38 s on 4 vCPUs (Intel Xeon 6975P-C).", "Our DFT code, RPA@r²SCAN dielectric matrix at one q-point with its ground state (20 atoms, 4 k-points, 1,208 empty bands, 150 eV screening cutoff): 20 s on 16 vCPUs (AMD EPYC).", "Our DFT code, DD-RSH-CAM single point (20 atoms, 3×3×3 k-mesh): 29 s on 16 vCPUs (AMD EPYC).", "Our DFT code, DD-RSH-CAM's screened stand-in single point with band energies (20 atoms, 3×3×3 k-mesh, bands at 2 k-points): 50 s on 16 vCPUs (AMD EPYC).", "Our DFT code, r²SCAN single point (20 atoms, 32 k-points): 5 s on 4 vCPUs (AMD EPYC 9R45).", "Our DFT code, HSE06 single point with band energies (20 atoms, 3×3×3 k-mesh, bands at 2 k-points): 82 s on 16 vCPUs (AMD EPYC).", "Our DFT code, r²SCAN single point with band energies (20 atoms, 81 k-points, bands at 4 k-points): 15 s on 4 vCPUs (Intel Xeon Platinum 8259CL).", "Our DFT code, r²SCAN DFPT Γ-point phonons, permittivity and Born charges with their ground state (20 atoms, 32 k-points, further k-points of its own for the field's response): 24 s on 16 vCPUs (AMD EPYC).", "pydefect, finite-size charge corrections, 9 runs: 2 to 3 s each on 4 vCPUs, summing to 19 s.", "Its runs, timed or not, include those on the perfect crystal, and the semilocal search for the defect's structures."]}}